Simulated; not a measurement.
{"step": "Al(CH3)BrCl* → AlBrCl* + CH3*", "face": "Al₃Ta(110)", "about": "Part of a network of reactions for the thermal atomic layer deposition of Al3Ta on itself. The slab was cut from the crystal at rev-vdW-DF2's lattice (a = 3.846, c = 8.550 Å), and is 8.1 Å thick, with its lowest 57% of atoms held and Al outermost. In rev-vdW-DF2 it had the lowest surface energy of 23 endings of 9 low-index faces that aren't polar, each in its smallest cell, at chemical potentials midway between those of the film's equilibria with its two neighbouring solids. In rev-vdW-DF2's tests of this slab with Cl, CO and an adatom, a finer k-mesh than the energies' moved an energy of adsorption by up to 0.01 eV (0.7%), a wider cell (where the site was the same) by 0.01 eV (0.6%), and more held layers by 0.04 eV (2.3%), where the percentages are of those energies' mean size.", "method": "Plane-wave PAW DFT in our DFT code. rev-vdW-DF2 made the structures and vibrations, from starts that learned potentials proposed, and r²SCAN+rVV10, optB88-vdW and RPBE are single points on those structures. optB88-vdW is close kin to rev-vdW-DF2, so their agreement shows little, and RPBE has no dispersion, so it binds large fragments too weakly. A star marks what is adsorbed. Each fragment is alone in its cell on a clean face, where a film that grows is crowded and rough. Energies are electronic, with no zero-point energy unless they say so. The slab is Al66Ta18, with its lowest 48 atoms held, in a cell of 1.40 nm² by 25 Å, with a dipole correction. Its k-mesh is 2×2 shifted for structures and 3×3 for energies, which are extrapolated from a Gaussian smearing of 0.2 eV. Each energy had a search for lower electronic states. rev-vdW-DF2's also tested for a magnet, and the other methods have spin only where it found one. Wavenumbers are with the slab held still, so by the reduced mass the stretch of a bond to one of its atoms is too low, by up to about half where that atom is much the lighter. Reactants and products are each at their lowest found, and apart, from runs that aren't among those timed here. Free molecules and solids were relaxed in rev-vdW-DF2 too, in cells and meshes of their own, and each method has one cutoff for them and the slab. Atoms count as bonded within 1.22 times the sum of their covalent radii plus 0.1 Å, and hollows of different stacking aren't told apart.", "search": "The learned potential PET-MAD began 18 scans and 40 guesses with the bonds half made, and refined the lowest, which it also tried at 24 other places. Another learned potential climbed from 32 copies of the lowest tops. DFT tried 3 of the lowest paths, and a lower one may exist. Moves between sites and conformers are taken to be faster than the step. One calculator jumped between all these structures, which is the likely cause of any warning on its trajectory's energy.", "known_errors": ["Against 15 barriers of small molecules on Ru, Rh, Ir and NiAl, derived from measurements (three are those of functionals that match molecular beams, one of them RPBE), the mean absolute error was 0.41 eV (46% of the mean size) in rev-vdW-DF2, 0.50 (55%) in r²SCAN+rVV10, 0.35 (39%) in optB88-vdW and 0.16 (18%) in RPBE. On average rev-vdW-DF2 put the 7 from the gas 0.56 eV (77%) too low, the 5 splittings on the surface 0.29 eV (31%) too low and the 3 recombinations 0.28 eV (22%) too high. In rev-vdW-DF2, 29 differences between them of over 0.2 eV (0.87 on average) were 58% off, and 86% had the right sign. So rev-vdW-DF2 missed our pass mark (0.2 eV and 25%, with differences under 50% off and 85% right in sign). RPBE met it. Trends between faces are barely tested. No measured case had a halogen, a precursor or a large ligand, or was on Mo or a silicide.", "In all 26 whole reactions that were checked against tabulated enthalpies (of metal halides, carbonyls and RuO₄), all four methods put the way from the gaseous precursor to the film too far uphill, by a mean 1.6 to 1.9 eV a molecule (47% to 57% of the mean size). Their spread doesn't show this error, and how it's shared among the steps is unknown.", "A random 162 steps were searched again on PET-MAD alone, about three times as hard and from another seed. In rev-vdW-DF2 its top was over 0.1 eV lower (about 14% of a typical barrier) in 24, and that much higher in 11. Only 10 of the lower ones were converged saddles that lead to the products, and those were at most 0.5 eV lower.", "As a test of the program alone, VASP made r²SCAN+rVV10 single points on the same structures for 1099 steps of smaller fragments without spin. Its barriers differed from our DFT code's by a mean 0.004 eV (0.6% of their mean size), and by at most 0.03."], "outcome": "The top is a saddle that was converged on DFT's forces, with a negative curvature along its mode. DFT relaxations from its two sides gave the structures before and after it. Those could stop at 0.05 eV/Å, so either may be a shelf and no true minimum.", "top_above_the_reactants_eV": {"rev-vdW-DF2": 0.79, "r²SCAN+rVV10": 0.8, "optB88-vdW": 0.83, "RPBE": 0.81, "range": "0.04 eV, 5% of their mean size (0.04 eV without RPBE)"}, "top_above_the_free_molecule_eV": {"rev-vdW-DF2": -1.26, "r²SCAN+rVV10": -1.38, "optB88-vdW": -1.2, "RPBE": -0.36, "range": "1.02 eV, 97% of their mean size (0.18 eV without RPBE)", "signs": "agree"}, "reaction_energy_eV": {"rev-vdW-DF2": 0.61, "r²SCAN+rVV10": 0.71, "optB88-vdW": 0.61, "RPBE": 0.5, "range": "0.21 eV, 35% of their mean size (0.10 eV without RPBE)", "signs": "agree"}, "rates": {"about": "By transition-state theory, at kT/h over the highest in free energy of the top and the two sides, with no tunnelling, diffusion or count of equivalent paths. Where two fragments meet, a constant is per site, and is to be multiplied by both coverages. The adsorbate's atoms vibrate harmonically on a rigid slab, with imaginary modes and those under 50 cm⁻¹ raised to that, which understates the entropy of what is loosely bound.", "°C": [200, 300, 400], "forward": {"rev-vdW-DF2_zero_point_change_to_the_top_eV": -0.03, "rev-vdW-DF2_prefactor_over_the_top_at_300_°C_per_s": "1.9e+12", "log10_rate_constant_per_s": {"rev-vdW-DF2": [4.2, 5.6, 6.6], "r²SCAN+rVV10": [4.1, 5.5, 6.6], "optB88-vdW": [3.8, 5.3, 6.3], "RPBE": [4.0, 5.5, 6.5], "range": [0.4, 0.3, 0.3], "range_without_RPBE": [0.4, 0.3, 0.3]}}, "backward": {"rev-vdW-DF2_zero_point_change_to_the_top_eV": -0.02, "rev-vdW-DF2_prefactor_over_the_top_at_300_°C_per_s": "4.0e+11", "log10_rate_constant_per_s": {"rev-vdW-DF2": [9.9, 10.2, 10.4], "r²SCAN+rVV10": [10.8, 11.0, 11.1], "optB88-vdW": [9.5, 9.9, 10.1], "RPBE": [8.5, 9.1, 9.4], "range": [2.3, 1.9, 1.7], "range_without_RPBE": [1.3, 1.1, 1.0]}}, "from_the_gas": {"about": "Of an ideal gas that is trapped at every collision, and then either leaves or takes this step, on 15 sites a nm².", "collisions_per_site_and_s_at_10_Pa": [6400.0, 5800.0, 5400.0], "log10_chance_per_collision": {"rev-vdW-DF2": [0.0, 0.0, 0.0], "r²SCAN+rVV10": [0.0, 0.0, 0.0], "optB88-vdW": [0.0, 0.0, 0.0], "RPBE": [-1.7, -2.3, -2.6], "range": [1.7, 2.3, 2.6], "range_without_RPBE": [0.0, 0.0, 0.0]}}}, "in_rev-vdW-DF2": {"apart": {"Al(CH3)BrCl*": "Al to 4 Al and 1 Ta; Br to 1 Al; Cl to 1 Al", "AlBrCl*": "Al to 4 Al and 1 Ta; Br to 1 Al; Cl to 1 Al", "CH3*": "C to 1 Al"}, "along_the_path": {"before": {"eV_against_the_top_on_the_structures_mesh": -0.5, "parting_Al1–C3_Å": 2.12, "bonded": "Al to 3 Al and 1 Ta; Br to 1 Al; C to 1 Al; Cl to 1 Al"}, "top": {"eV_against_the_top_on_the_structures_mesh": 0.0, "parting_Al1–C3_Å": 3.57, "bonded": "Al to 4 Al and 1 Ta; C to 2 Al; Cl to 1 Al"}, "after": {"eV_against_the_top_on_the_structures_mesh": -0.22, "parting_Al1–C3_Å": 4.72, "bonded": "Al to 4 Al and 1 Ta; Br to 1 Al; C to 1 Al; Cl to 1 Al"}}, "at_the_top": {"bonds_to_the_slab_Å": {"Al1–Ta(s)": [2.6], "Al1–Al(s)": [2.83, 2.9, 2.95, 3.07], "C3–Al(s)": [2.19, 2.26], "Cl7–Al(s)": [2.6]}, "own_bonds_Å": {"Al1–Br2": 2.35, "C3–H4": 1.11, "C3–H5": 1.11, "C3–H6": 1.1, "Al1–Cl7": 2.25}, "bader_charge_e": -1.29, "bader_charges_e": {"Al1": 1.16, "Br2": -0.77, "C3": -0.88, "H4": 0.01, "H5": 0.02, "H6": 0.03, "Cl7": -0.86}, "work_function_eV": {"clean": 4.01, "with_it": 4.16}, "d_band_centre_of_the_bonded_atoms_when_clean_eV": 0.47, "largest_move_of_a_slab_atom_Å": 0.1, "wavenumbers_cm-1": "27 35 55 68 94 116 133 149 169 214 345 381 389 425 616 1181 1361 1375 2847 2887 3005", "structure_Å": "Al1 0.00 0.00 1.38; Br2 1.11 1.38 2.93; C3 -2.89 2.04 1.85; H4 -1.97 2.50 2.27; H5 -3.66 2.70 2.31; H6 -2.99 1.03 2.30; Cl7 -1.29 -1.41 2.57; Ta(s) -0.13 0.12 -1.22; Al(s) -1.57 2.28 0.04; Al(s) 1.29 -2.08 -0.04; Al(s) 1.28 2.29 0.02; Al(s) -1.53 -2.09 0.06; Al(s) -4.16 2.23 0.09"}}, "notes": ["No barrier was sought between the gas and its adsorbed state."], "doubts": ["Some of these results are doubtful; see the notes after them."], "notes_on_the_results": {"doubts": ["On a rigid slab the saddle has no imaginary mode, so its lowest one is left out of the rates."]}, "run_times": ["a search for a fragment's poses with the learned potential PET-MAD (91 atoms): 372 s on 16 vCPUs (AMD EPYC).", "a search for a step's saddles with the learned potential PET-MAD (91 atoms): 2,429 s on 16 vCPUs (Intel Xeon).", "rev-vdW-DF2 search for a saddle and its ends in our DFT code, with the learned potential PET-MAD choosing the steps, 2 runs (91 atoms): 811 to 1,415 s each on 16 vCPUs (AMD EPYC, Intel Xeon).", "rev-vdW-DF2 relaxation of a slab in our DFT code (84 atoms): 35 s on 16 vCPUs (AMD EPYC).", "rev-vdW-DF2 single point on a slab in our DFT code, with a search for lower electronic states, 3 runs (84 to 91 atoms): 18 to 456 s each on 16 vCPUs (AMD EPYC).", "r²SCAN+rVV10 single point on a slab in our DFT code, with a search for lower electronic states, 2 runs (84 to 91 atoms): 126 to 135 s each on 16 vCPUs (AMD EPYC).", "optB88-vdW single point on a slab in our DFT code, with a search for lower electronic states, 2 runs (84 to 91 atoms): 29 to 124 s each on 16 vCPUs (AMD EPYC).", "RPBE single point on a slab in our DFT code, with a search for lower electronic states, 2 runs (84 to 91 atoms): 28 to 124 s each on 16 vCPUs (AMD EPYC, Intel Xeon).", "searches for saddles and their ends with a learned potential, and not DFT (91 atoms): 33 s on one shared H100.", "rev-vdW-DF2 force constants of an adsorbate by finite differences in our DFT code, 2 runs (91 atoms): 540 to 861 s each on 16 vCPUs (Intel Xeon)."]}